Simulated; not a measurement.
{"formula": "Ca12Al14O33", "space_group": "I-4", "property": "the gap in a hybrid whose share of exact exchange follows the crystal's screening", "method": {"name": "a dielectric-dependent hybrid, starting from the crystal as relaxed in r²SCAN", "program": "dft", "run_in": "DD-r²SCANH", "in_general": "DD-r²SCANH is r²SCAN with a share 1/ε∞ of exact exchange at every range. Elements beyond Ni bring spin–orbit coupling, except beside some lanthanides. Zero-point motion, narrowing wide gaps by up to 1 eV, is omitted. Allowing for both, over 39 solids (Riemelmoser et al., 2026, Nat. Commun. 17, 8323) its mean error was 0.1 eV for gaps under 4.5 eV and 0.4 above. HSE06 rivals it only below 2 eV. The DFT code gives the permittivity and the levels, and our own scripts find the band edges among them.", "caveats": ["This hybrid has no fitted number, but its authors chose r²SCAN as its base by agreement with measured band gaps, and this crystal may have been among those compared.", "The real crystal has an extra oxide ion in a sixth of its cages, at random. This is an ordered model of it."]}, "notes": ["The DFT code calculated the crystal as relaxed in r²SCAN, with no atom moved, in the dielectric-dependent hybrid DD-r²SCANH, which here is r²SCAN with 37.3% exact exchange at every range."], "values": {"band_gap_by_DD-r²SCANH_in_eV": 4.93, "excess_of_the_least_direct_gap_over_the_band_gap_by_DD-r²SCANH_in_eV": 0, "electronic_permittivity_by_r²SCAN": 2.68}, "structure": {"cell": {"a": 12.002, "c": 11.903}, "sites": [["Ca", "4e", 0, 0, 0.3213], ["Ca", "4f", 0, 0.5, 0.5144], ["Ca", "8g", 0.1113, 0.2468, 0.1227], ["Ca", "8g", 0.1352, 0.7543, 0.6232], ["Al", "2a", 0, 0, 0], ["Al", "2c", 0, 0.5, 0.25], ["Al", "8g", 0.0165, 0.7692, 0.8567], ["Al", "8g", 0.0181, 0.7304, 0.3925], ["Al", "8g", 0.1259, 0.2504, 0.6256], ["O", "2b", 0, 0, 0.5], ["O", "8g", 0.0353, 0.192, 0.7232], ["O", "8g", 0.0373, 0.308, 0.5249], ["O", "8g", 0.058, 0.5972, 0.3411], ["O", "8g", 0.0594, 0.8932, 0.9207], ["O", "8g", 0.0675, 0.3181, 0.9364], ["O", "8g", 0.0691, 0.1938, 0.3068], ["O", "8g", 0.1473, 0.7114, 0.816], ["O", "8g", 0.1534, 0.7797, 0.4273]], "relaxed_in": "r²SCAN", "starting_structure": "a calculated one from the Alexandria database"}, "notes_on_the_results": {"notes": ["That share is the inverse of the electronic permittivity, which by perturbation theory in r²SCAN is 2.68, the mean of the principal values 2.67, 2.67 and 2.70.", "Band gap in DD-r²SCANH, without spin–orbit coupling: 4.93 eV, direct, at Γ."]}, "run_times": {"this_calculation": ["r²SCAN DFPT permittivity and Born charges with their ground state (59 atoms, 3×3×3 k-mesh, further k-points of its own for the field's response): 1.9 min on 16 vCPUs (Intel Xeon).", "r²SCAN-based global hybrid single point with band energies (59 atoms, 16 k-points, bands at 2 k-points): 3.5 min on 32 vCPUs (AMD EPYC).", "Together these used 2.4 vCPU-hours."]}}